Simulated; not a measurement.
{"formula": "RbAu", "space_group": "Pm-3m", "property": "surface energy and band edges", "of": {"face": "(2 1 1)", "termination": "half a plane of RbAu, with RbAu at 1.67 Å beneath it as cut"}, "method": {"name": "r²SCAN on a slab", "program": "dft"}, "notes": ["The cut leaves half of one plane on each side, and a face that ends in a whole plane can have very different values.", "The cut breaks 19.4 Rb–Au (3.55 Å) and 9.7 Rb–Rb (4.10 Å) bonds per nm², for the two new faces together.", "The slab is bare and stoichiometric. A learned potential (PET-OMat) chose its cut and starting positions, from which r²SCAN relaxed it.", "The values leave out spin–orbit coupling.", "The remaining notes are on the crystal's structure and ground state.", "A real form can lie above another if it is made at high pressure or temperature. DFT can also misrank two forms, as r²SCAN puts rutile above anatase, and hcp Co above bcc.", "In an intermetallic compound, boride, carbide or silicide of a transition metal, the gap in r²SCAN can be too wide as well as too narrow."], "caution": "Some of these results are doubtful; see the notes after them.", "structure": {"cell": {"a": 4.098}, "sites": [["Rb", "1a", 0, 0, 0], ["Au", "1b", 0.5, 0.5, 0.5]], "relaxed_in": "r²SCAN", "starting_structure": "a measured one from the Crystallography Open Database", "slab": {"atoms": 36, "thickness_A": 15.1, "surface_cell": {"a": 7.1, "b": 11.59, "gamma": 90.0}}}, "values": {"surface_energy_J_per_m2": null, "ionisation_energy_eV": null, "electron_affinity_eV": null}, "ground_state": {"method": "r²SCAN", "program": "dft", "energy_above_hull_meV_per_atom": 24, "magnetic_order": "none"}, "notes_on_the_results": {"notes": ["More than 3.5 Å below the face, neighbouring atoms move 1.0 Å against each other as the slab relaxes, so it may no longer be a piece of this crystal. So its figures are unreliable, and none is given as a value.", "The remaining notes are on the crystal's structure and ground state.", "The crystal lies 24 meV per atom above another structure of this formula, one from Alexandria in space group Cmcm."], "on_the_method": {"known_error": "None applies, since it gives no value."}}, "run_times": {"this_property": ["The learned potential PET-OMat, first guess at the structure, which DFT may not use (2 atoms): 7 s on 4 vCPUs (AMD EPYC).", "The learned potential PET-OMat, screening and relaxations of candidate slabs, 4 runs (at most 128 atoms): from 18 s (1 face) to 78 s (8 faces) on 16 vCPUs, summing to 2.2 min.", "r²SCAN relaxation in a fixed cell, 4 runs (cell with vacuum): from 13 s (10 atoms, 12 k-points, 4 steps) to 17 s (16 atoms, 9 k-points, 3 steps) on 4 vCPUs (AMD EPYC), summing to 60 s.", "r²SCAN relaxation in a fixed cell, 5 runs (cell with vacuum): from 14 s (24 atoms, 9 k-points, 3 steps) to 70 s (36 atoms, 6 k-points, 10 steps) on 16 vCPUs (AMD EPYC), summing to 2.1 min.", "r²SCAN single point, 18 runs: from 6 s (2 atoms, 180 k-points) to 38 s (24 atoms, 12 k-points, cell with vacuum) on 4 vCPUs (AMD EPYC), summing to 4.9 min.", "r²SCAN single point (36 atoms, 12 k-points, cell with vacuum): 33 s on 16 vCPUs (AMD EPYC).", "r²SCAN single point with band energies, 4 runs (cell with vacuum): from 20 s (24 atoms, 25 k-points, bands at 17 k-points) to 33 s (24 atoms, 12 k-points, bands at 22 k-points) on 16 vCPUs (AMD EPYC), summing to 97 s.", "r²SCAN single point with band energies, 2 runs (2 atoms, bands at 1 k-point): 3 s (5×5×5 k-mesh) and 4 s (256 k-points) on 4 vCPUs (AMD EPYC).", "HSE06 single point (2 atoms, 256 k-points): 4 s on 16 vCPUs (AMD EPYC).", "HSE06 single point, 4 runs (cell with vacuum): from 13 s (10 atoms, 12 k-points) to 30 s (18 atoms, 6 k-points) on 16 vCPUs (AMD EPYC), summing to 87 s.", "Together these used 2.6 vCPU-hours.", "These runs were for 5 cuts of its faces together."]}}